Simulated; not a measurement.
{"formula": "K3CeU2S6", "space_group": "C2/m", "property": "band gap", "method": {"name": "HSE06, without phonons or spin–orbit coupling", "program": "dft", "known_error": "We have no test on such magnets, and in our tests on four magnetic dioxides of actinides HSE06 missed the measured gap by 0.3 eV on average."}, "notes": ["HSE06 with spin–orbit coupling isn't set up here for magnets.", "Spin–orbit coupling, which is left out, splits a partly filled f shell, and may change this gap markedly.", "Coordinates of k are in the reciprocal axes of the conventional cell.", "The remaining notes are on the crystal's structure and ground state.", "r²SCAN leaves the 4f electron of trivalent Ce at the Fermi level, which can make an insulator a metal. A partly filled 4f shell has several states in r²SCAN, and a calculation can end in one that is up to 0.1 eV per atom above the lowest.", "A partly filled 5f shell has several states in r²SCAN, and a calculation can end in one that is up to 0.1 eV per atom above the lowest, with another gap and another ranking of the magnetic orders.", "The ground state's moments on uranium are the spins alone, without the orbital moments that spin–orbit coupling brings. The real moments on uranium, and their order, may be quite different, or they may vanish.", "r²SCAN puts the filled 5f levels of uranium too high and the empty ones too low, so the real gap may be much wider than r²SCAN's.", "r²SCAN+rVV10 can choose the wrong magnetic order, or give one to a crystal that really has none."], "caution": "The crystal's structure or ground state is in some doubt; see the notes after the results.", "structure": {"cell": {"a": 7.201, "b": 12.472, "c": 7.675, "beta": 108.22}, "sites": [["K", "2a", 0, 0, 0], ["K", "4g", 0, 0.3348, 0], ["Ce", "2d", 0, 0.5, 0.5], ["U", "4h", 0, 0.1668, 0.5], ["S", "4i", 0.2315, 0, 0.7095], ["S", "8j", 0.2392, 0.3308, 0.71]], "relaxed_in": "r²SCAN+rVV10", "starting_structure": "a calculated one from the Alexandria database"}, "values": {"band_gap_eV": 0.79, "gap_type": "direct", "valence_top_at": "zone-boundary point k = (0, 1, 0)", "conduction_bottom_at": "zone-boundary point k = (0, 1, 0)", "least_direct_gap_eV": 0.79, "band_gap_with_spin_orbit_eV": null}, "ground_state": {"method": "r²SCAN+rVV10", "program": "dft", "energy_above_hull_meV_per_atom": 0, "band_gap_eV": 0.12, "band_gap_with_spin_orbit_eV": 0.0, "magnetic_order": "ferromagnetic", "kind_of_order_is_decided_in_this_method": false}, "notes_on_the_results": {"notes": ["Both edges belong to the majority spin.", "The remaining notes are on the crystal's structure and ground state.", "The magnetic order is undecided, since an order that lay near or below parallel spins in rougher runs has no final run on this structure."]}, "run_times": {"this_property": ["HSE06 single point with band energies, 3 runs (12 atoms, 3×3×3 k-mesh, bands at 8 k-points, spin-polarised): 14 to 53 min each on 16 vCPUs (Intel Xeon), summing to 1.9 h.", "PBEsol+U single point, 2 runs (12 atoms, 8 k-points, spin-polarised): 27 s to 5.2 min each on 4 vCPUs (Intel Xeon).", "PBEsol+U search for the lowest filling of the orbitals (12 atoms, 8 k-points, spin-polarised, light settings): 3.3 min on 4 vCPUs (Intel Xeon).", "Together these used 31 vCPU-hours."]}}